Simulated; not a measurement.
{"formula": "Sc2MgAg6", "space_group": "C2/m", "property": "plasma frequency and Fermi velocity", "method": {"name": "r²SCAN", "program": "The DFT code and BoltzTraP2 26.3.1", "known_error": "In our tests on 28 metals, its plasma frequencies missed the measured ones by 13% in the median and were mostly too high, most of all in the magnets Fe and FeSn, at 1.7 and 2.6 times the measured."}, "notes": ["BoltzTraP2 interpolated the bands from 2843 irreducible k-points. The sums over the Fermi surface are at 300 K, without spin–orbit coupling. The plasma frequency is Drude's, unscreened. All electrons are taken to have one mean free path λ, which isn't calculated. Correlations that make electrons heavier are left out."], "structure": {"cell": {"a": 5.045, "b": 14.972, "c": 5.003, "beta": 118.61}, "sites": [["Sc", "4g", 0, 0.1647, 0], ["Mg", "2c", 0, 0, 0.5], ["Ag", "4i", 0.3385, 0, 0.1758], ["Ag", "8j", 0.1657, 0.3322, 0.3324]], "relaxed_in": "r²SCAN", "starting_structure": "a calculated one from the Alexandria database"}, "values": {"plasma_frequency_eV": 3.92, "rms_fermi_velocity_1e5_m_per_s": 4.73, "resistivity_times_mean_free_path_1e-16_ohm_m2": 16.8, "lowest_plasma_frequency_eV": 3.42, "highest_plasma_frequency_eV": 4.55, "resistivity_times_mean_free_path_along_best_axis_1e-16_ohm_m2": 12.7, "resistivity_times_mean_free_path_along_worst_axis_1e-16_ohm_m2": 20.9}, "ground_state": {"method": "r²SCAN", "program": "dft", "energy_above_hull_meV_per_atom": 52, "magnetic_order": "none"}, "notes_on_the_results": {"notes": ["The plasma frequency is 4.55 eV normal to the ab plane, 3.71 along a and 3.42 along b, with a root mean square of 3.92. On their own k-mesh, these sums have 0.48 states per eV and atom at the Fermi level.", "The resistivity times λ is 12.7 × 10⁻¹⁶ Ω m² at 5° from the normal to the ab plane, 19.0 at 5° from a and 20.9 along b, with a harmonic mean of 16.8."]}, "run_times": {"this_property": ["r²SCAN single point with band energies, 9 runs (9 atoms, 320 k-points): from 10 s (bands at 160 k-points) to 24 s (bands at 948 k-points) on 16 vCPUs, summing to 3.0 min.", "BoltzTraP2, band interpolation and Boltzmann transport, 4 runs (9 atoms, 5 bands): from 7 s (160 irreducible k-points) to 50 s (2,843 irreducible k-points) on 4 vCPUs (AMD EPYC), summing to 75 s.", "Together these used 52 vCPU-minutes."]}}